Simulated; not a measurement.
{"formula": "Y2H2IBr3", "space_group": "P3m1", "property": "relaxed structure and formation energy", "method": {"name": "r²SCAN+rVV10", "program": "dft", "known_error": "On layered crystals in our tests, it missed measured formation enthalpies by 0.08 eV per atom and volumes by 1.9% on average. Its competing phases and elements may have used any of our builds. Put on one zero, their energies agreed within 0.13 meV per atom in nine of ten, but about one magnetic run in fifty ended in another state."}, "notes": ["A learned potential took the relaxation's first steps, and DFT finished it. No distortion of lower symmetry was looked for, except any that an order of spins or orbitals brings, so the crystal may be unstable against one.", "The values with spin–orbit coupling rest on a further run, with no atom moved. All the others leave it out.", "The hull is built from a list of measured and predicted phases of these elements, in the same method. Most of those were relaxed by a learned potential and then loosely by DFT, which in a few left the potential's cell as it was.", "In our tests the cohesive energies of 22 transition metals missed by 0.4 eV per atom on average, and a compound carries its elements' errors in proportion.", "The formation energy leaves out zero-point energy, which matters with so much hydrogen.", "A label such as Y1 counts that element's sites, in the structure's order.", "Our list of phases has no other structure of this formula, so none was compared.", "The gap of a halide in r²SCAN+rVV10 is typically 25 to 35% too narrow, by our tests.", "With spin–orbit coupling a gap in r²SCAN+rVV10 is usually too narrow, so it needn't be nearer the real one than the gap without."], "values": {"formation_energy_eV_per_atom": -1.661, "energy_above_hull_meV_per_atom": 6, "cohesive_energy_eV_per_atom": 4.07, "band_gap_eV": 3.54, "gap_is_direct": false, "least_direct_gap_eV": 3.59, "density_g_per_cm3": 4.89, "volume_Å3_per_atom": 23.17, "magnetic_order": "none", "formation_energy_with_spin_orbit_eV_per_atom": -1.655, "band_gap_with_spin_orbit_eV": 3.21, "least_direct_gap_with_spin_orbit_eV": 3.27, "dimensions_of_bonding": 2, "is_polar": true, "nearest_neighbours_Å": {"Y–H": 2.23, "Y–Br": 2.92, "H–Br": 2.93, "H–I": 3.08}, "neighbours": {"Y1": "3 H at 2.23 Å, 3 Br at 2.92 Å and 3 I at 3.10 Å", "Y2": "3 H at 2.23 Å and 6 Br (3 at 2.92 and 3 at 2.93 Å)", "H1 and H2": "3 Y at 2.23 Å", "I": "3 H at 3.08 Å and 3 Y at 3.10 Å", "Br1 and Br2": "3 Y at 2.92 Å", "Br3": "3 H at 2.93 Å and 3 Y at 2.93 Å"}, "shortest_distances_of_other_pairs_Å": {"Y–Y": 3.86}, "lowest_mixture_of_other_formulas": [{"formula": "YHBr2", "space_group": "P6_3/mmc", "share_of_atoms": 0.75, "formation_energy_eV_per_atom": -1.758, "structure_is_by_analogy": true}, {"formula": "YHI2", "space_group": "P6_3/mmc", "share_of_atoms": 0.25, "formation_energy_eV_per_atom": -1.394, "structure_is_from": "OQMD"}], "energy_above_that_mixture_meV_per_atom": 6}, "structure": {"cell": {"a": 3.862, "c": 14.352}, "sites": [["Y", "1a", 0, 0, 0], ["Y", "1a", 0, 0, 0.4835], ["H", "1b", "1/3", "2/3", 0.4837], ["H", "1c", "2/3", "1/3", 0.9975], ["I", "1b", "1/3", "2/3", 0.8497], ["Br", "1b", "1/3", "2/3", 0.1314], ["Br", "1c", "2/3", "1/3", 0.3516], ["Br", "1c", "2/3", "1/3", 0.6158]], "relaxed_in": "r²SCAN+rVV10", "before_relaxation": {"source": "a calculated one from the Open Quantum Materials Database", "space_group": "P3m1", "cell": {"a": 3.883, "c": 14.729}, "sites": [["Y", "1a", 0, 0, 0], ["Y", "1a", 0, 0, 0.4936], ["H", "1b", "1/3", "2/3", 0.4942], ["H", "1c", "2/3", "1/3", 0.9961], ["I", "1b", "1/3", "2/3", 0.8534], ["Br", "1b", "1/3", "2/3", 0.1292], ["Br", "1c", "2/3", "1/3", 0.3643], ["Br", "1c", "2/3", "1/3", 0.6232]]}}, "notes_on_the_results": {"notes": ["Through its 3 H, 3 I and 3 Br, Y1 shares faces with 6 Y. Through its 3 H and 6 Br, Y2 shares faces with 6 Y.", "The strongest bonds, judged by their lengths, form layers, and the shortest contact between those is Br–Br at 3.87 Å.", "The formation energy is relative to hcp Y (ferromagnetic in r²SCAN+rVV10, unlike the real metal; the moments lower that metal by about 40 meV per Y atom), H₂ molecules, solid I₂ and solid Br₂.", "No moments survive from a start with parallel spins.", "The band gap is indirect, from Γ to a point near k = (0.17, 0, 0). The least direct gap lies at Γ. Here k is in the reciprocal axes of the conventional cell."]}, "run_times": {"relaxation_and_ground_state": ["The learned potential PET-MAD, first guess at the structure, which DFT may not use (8 atoms): 8 s on 4 vCPUs (AMD EPYC).", "r²SCAN+rVV10 single point, 2 runs (8 atoms): 6 s (36 k-points) and 14 s (72 k-points, spin-polarised) on 4 vCPUs (Intel Xeon).", "r²SCAN+rVV10 relaxation (8 atoms, 72 k-points, 7 steps): 17 s on 4 vCPUs (Intel Xeon).", "r²SCAN+rVV10 relaxation (8 atoms, 225 k-points, 4 steps): 8 s on 16 vCPUs (Intel Xeon).", "r²SCAN+rVV10 single point with band energies, 2 runs (8 atoms, 72 k-points): 10 s (bands at 15 k-points) and 15 s (bands at 56 k-points) on 4 vCPUs (Intel Xeon).", "r²SCAN+rVV10+SOC single point with band energies (8 atoms, 36 k-points, bands at 8 k-points): 16 s on 4 vCPUs (Intel Xeon).", "r²SCAN+rVV10+SOC single point with band energies (8 atoms, 36 k-points, with a search for the band edges over many further k-points): 6 s on 16 vCPUs (Intel Xeon).", "Together these used 9.5 vCPU-minutes."]}}